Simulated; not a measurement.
{"formula": "MnPd2O6", "space_group": "Pnnm", "property": "refractive index and optical absorption", "method": {"name": "r²SCAN by independent particles, moved to HSE06's gap, without excitons, local fields, phonons or spin–orbit coupling", "program": "dft", "known_error": "We have no test on magnets, and in our tests on 54 other crystals with direct gaps over 1.2 eV, it missed the refractive index measured below the gap by 3% on average."}, "notes": ["HSE06 can hold up moments and open a false gap in a compound that is really a metal, as many with one d electron or a mixed valence are.", "The onsets share the error of HSE06's gap. In our tests on 44 magnetic insulators of 3d metals, HSE06 missed the measured gap, mostly an edge of absorption, by 0.7 eV on average, and was usually too wide.", "The remaining notes are on the crystal's structure and ground state.", "r²SCAN can choose the wrong magnetic order, or give one to a crystal that really has none."], "caution": "Some of these results are doubtful; see the notes after them.", "structure": {"cell": {"a": 4.383, "b": 4.546, "c": 9.039}, "sites": [["Mn", "2a", 0, 0, 0], ["Pd", "4e", 0, 0, 0.333], ["O", "4g", 0.26, 0.3357, 0], ["O", "8h", 0.2276, 0.8468, 0.1595]], "relaxed_in": "r²SCAN", "starting_structure": "a calculated one from the Alexandria database"}, "values": {"refractive_index_at_long_wavelengths": 3.46, "electronic_permittivity": 12.0, "refractive_index_at_589_nm": 3.96, "refractive_index_at_589_nm_by_polarisation": {"along a": 3.8, "along b": 3.94, "along c": 4.14}, "birefringence_at_long_wavelengths": 0.122, "birefringence_at_589_nm": 0.334, "abbe_number": null, "onset_of_direct_absorption_at_1_per_μm_eV": 1.61, "onset_above_band_gap_eV": 0.28, "onset_of_direct_absorption_at_10_per_μm_eV": 1.78, "direct_absorption_at_589_nm_per_μm": 27, "efficiency_of_an_ideal_solar_cell_0.5_μm_thick_by_direct_absorption_percent": 27.4}, "ground_state": {"method": "r²SCAN", "program": "dft", "energy_above_hull_meV_per_atom": 22, "magnetic_order": "antiferromagnetic"}, "notes_on_the_results": {"notes": ["Every transition is moved up by 0.93 eV, which makes the least direct gap 1.34 eV, as in HSE06. That is also its band gap.", "The transition across r²SCAN's least direct gap is weak: its Kane energy 2|p|²/m is 0.05 eV, as a mean over polarisations (0.00 along a, 0.15 along b and 0.00 along c). The first transition at that point whose mean Kane energy is 1 eV or more lies 2.36 eV higher.", "Some polarisation reaches 1 per μm at 1.38 eV, and at 1.63 eV all of them do, a spread of 0.25 eV. By axis, it is first reached at 1.62 eV along a, 1.38 eV along b and 1.63 eV along c. In between, the strongest absorption falls back to 0.94 per μm, at 1.50 eV.", "Up to 8 eV, the mean ε₂, smoothed by 0.1 eV, has peaks of 11 at 2.3 eV and 13 at 3.9 eV.", "Light of 589 nm lies above the direct gap, so the index there is the real part of a complex one, which we haven't tested and which can change fast with the wavelength. The mean index doesn't rise from 656 nm to 486, where it is 4.61 and 3.43, so it has no Abbe number.", "Sunlight (AM1.5G) offers 35.1 mA/cm² above the band gap of 1.34 eV, of which a film 500 nm thick on a mirror, with no reflection at its front, absorbs 28.7. With only the radiative loss of a perfect absorber with that gap, a film's efficiency would be 27.4%. That is as uncertain as the absorption near the edge.", "The shift exceeds the gap that it corrects, so the strength of the absorption near the edge is uncertain. Where that absorption is strong, the index is uncertain too, even at long wavelengths. In a magnet one shift for all transitions is crude, and those within an ion's own shell, which colour many such crystals, are missing.", "The remaining notes are on the crystal's structure and ground state.", "The crystal's relaxation began in space group P4_2/mnm with 18 atoms in the primitive cell, and didn't keep that symmetry.", "Without a U, the gap in r²SCAN of a compound with moments on an open d shell can be several times too narrow."]}, "run_times": {"this_property": ["HSE06 single point with band energies (36 atoms, 45 k-points, bands at 11 k-points, spin-polarised): 3.4 min on 32 vCPUs (Intel Xeon).", "r²SCAN single point with independent-particle optics (36 atoms, 256 k-points, 322 bands, k·p interpolation between the k-points, spin-polarised): 3.6 min on 16 vCPUs (AMD EPYC).", "r²SCAN single point with independent-particle optics (36 atoms, 256 k-points, 1 k-point for the optics, 100 empty bands, spin-polarised): 1.7 min on 16 vCPUs (AMD EPYC).", "Together these used 3.2 vCPU-hours."]}}